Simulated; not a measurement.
{"subject": "Diffusion of one Pb adatom on W(211)", "series": ["Adatoms on W(211), in which the adatom changes", "Pb adatoms on metals' bcc (211) faces, in which the substrate's metal changes"], "substrate": "The cell has W₈₄ and one adatom, in 10.93 × 13.38 Å at 90°, and is 23.1 Å high. It was cut from the bcc crystal (a = 3.154 Å in PBEsol), with close-packed rows along x, and its lowest 36 atoms are held. The clean slab was relaxed in each semilocal method, also from one random shake, which found nothing lower by over 0.02 eV. No other reconstruction was tried, whatever the real face does.", "method": {"PBEsol": "Plane-wave PAW in the DFT code, with a cutoff of 420 eV (the middle of a smooth one), 3 × 3 k-points centred on Γ, Gaussian smearing of 0.15 eV extrapolated to zero, and a dipole correction. Sites and saddles were run without spin, unless a test of each found a lower magnetic state. Each site and saddle is converged to 0.03 eV/Å on DFT's own forces, and each saddle's DFT curvature along its path is negative or nearly zero, unless a doubt says otherwise. Forces had an SCF tolerance of 1e-6 eV an atom, which is looser than the default. Each energy had the default, and the program's search for lower electronic states. In a magnetic slab that search keeps the order of the slab's moments.", "r²SCAN+rVV10": "Converged in the same way at its own lattice constant (+0.2%), with a cutoff of 450 eV. Its points began at PBEsol's, and it had no search of its own for other sites or paths.", "RPBE": "Converged in the same way at its own lattice constant (+1.4%), with a cutoff of 420 eV. Its points began at PBEsol's, and it had no search of its own for other sites or paths.", "search": "The learned potential PET-MAD-S v1.6.0, corrected to this case's 13 PBEsol points, proposed the structures. From 9 unlike places it found 1 site and traced 2 paths between sites, and 2 exchanges with one surface atom, of which DFT followed the lowest if it came within about 0.6 eV of the hops. Every energy here is DFT's, but which sites a saddle joins, and the stability of each point in other directions, rest on that corrected potential. An exchange that DFT didn't follow can still end far below the adatom's lowest site.", "left_out": "The energies have no zero-point or thermal part, and no spin–orbit coupling. The cell is neutral, and the surface has no defects but those named."}, "known_errors": ["Against 87 measured barriers on flat faces, mostly of metals, r²SCAN+rVV10's median error is 26% (0.08 eV), more often too high than too low, which misses our mark of 20%. Between cases that share an adatom or a substrate and differ by over 0.1 eV, it has the right order in 169 of 186 pairs, with a mean error of 47% of the mean difference. The measurements have errors too, and those of different laboratories sometimes differ severalfold. On the 67 that all three have, the median errors are 25% in r²SCAN+rVV10, 26% in PBEsol and 19% in RPBE.", "Against 26 measured adsorption energies of metal atoms, nearly all on metals, r²SCAN+rVV10's median error is 26% (0.53 eV; always guessing the measured median gives 15%), and it binds too strongly in 21. That misses our mark of 10%.", "A harder search from other starts, begun on another potential, was made for 24 random cases of this sort. It changed none of 31 barriers by over 0.03 eV, and 2 more had a value in only one of the searches. Rearranged structures are only met by chance, and it met one over 0.1 eV below the usual search's lowest in 1 of those cases. In one its lowest site was 1.6 eV (20%) higher.", "In 15 random cases on flat metals, two more layers with a finer k-mesh and more vacuum changed barriers by a mean of 0.01 eV (2% of their mean size) and at most 0.03 eV, and adsorption energies by a mean of 0.04 eV (1% or less of their mean size) and at most 0.14 eV. In 1 case the larger cell gave no barrier. In one more the two cells' lowest sites were unlike structures, 2.8 eV apart.", "In 11 random cases on flat metals, a wider cell changed barriers by a mean of 0.01 eV (3% of their mean size) and at most 0.07 eV, and adsorption energies by a mean of 0.04 eV (1% of their mean size) and at most 0.11 eV. In one more the two cells' lowest sites were unlike structures, 1.1 eV apart."], "meanings": "An adsorption energy is from the clean slab and the free atom, and is negative where the atom binds. A barrier for hopping is the highest saddle on the lowest route that was found from the adatom's lowest site to a copy of it, less that site's energy. A structure counts as rearranged, and not as a site, if an atom of the slab has left its place, or if the adatom lies over 2 Å below where it would touch the slab from above (by covalent radii).", "doubts": ["Some of these results are doubtful; see the notes after them."], "energies_eV": {"barrier for hopping, in the easiest direction": {"PBEsol": 0.243, "r²SCAN+rVV10": 0.267, "RPBE": 0.202}, "barrier for hopping, in any other direction": {"PBEsol": 1.336, "r²SCAN+rVV10": 1.314, "RPBE": 1.08}, "adsorption energy": {"PBEsol": -4.946, "r²SCAN+rVV10": -4.846, "RPBE": -3.999}}, "agreement_between_methods": ["The barrier for hopping spans 0.065 eV among these 3 methods, or 27% of their mean size.", "The adsorption energy spans 0.947 eV among these 3 methods, or 21% of their mean size.", "They agree on the sign of each energy that more than one of them gives."], "rates_per_second": {"about": "At 25, 100, 250 and 400 °C, for crossing one copy of that saddle from the site that its barrier counts from, by transition-state theory with no tunnelling or recrossing. Every method takes PBEsol's prefactors, which treat the adatom alone, on a held slab, as a quantum harmonic oscillator. The prefactors haven't been checked against measurements, and an error of 0.1 eV in a barrier changes a rate 49-fold at 25 °C and 5.6-fold at 400 °C.", "hopping, in the easiest direction": {"prefactor": "1.1e12, 1.1e12, 1.1e12, 1.1e12 (from vibrations of 1.1, 2.4 and 2.7 THz at the site, and 2.2 and 2.8 THz across the saddle)", "PBEsol": "8.8e7, 5.9e8, 5.1e9, 1.7e10", "r²SCAN+rVV10": "3.5e7, 2.8e8, 3.0e9, 1.1e10", "RPBE": "4.3e8, 2.1e9, 1.3e10, 3.5e10", "fastest_over_slowest": "13, 7.5, 4.2, 3.1"}, "hopping, in any other direction": {"prefactor": "1.7e12, 1.7e12, 1.7e12, 1.7e12 (from vibrations of 1.1, 2.4 and 2.7 THz at the site, and 1.3 and 3.0 THz across the saddle)", "PBEsol": "4.5e-11, 1.6e-6, 2.3e-1, 1.7e2", "r²SCAN+rVV10": "1.1e-10, 3.1e-6, 3.8e-1, 2.5e2", "RPBE": "9.7e-7, 4.5e-3, 6.8e1, 1.4e4", "fastest_over_slowest": "2.1e4, 2.9e3, 2.9e2, 83"}}, "routes_in_PBEsol": {"barrier for hopping, in the easiest direction": "The route runs along the close-packed rows. On the corrected potential the route has 1 move, of 2.7 Å, and advances by (-2.7, 0.0) Å.", "barrier for hopping, in any other direction": "The route runs across the close-packed rows. On the corrected potential the route has 1 move, of 4.5 Å, and advances by (0.0, 4.5) Å."}, "sites_and_saddles_in_PBEsol": {"lowest site": {"nearest_neighbours_A": "2 W at 2.92, 1 W at 2.97, 1 W at 3.27, 2 W at 3.34", "height_over_the_clean_slab's_outermost_atom_A": 1.65, "most_displaced_atom_of_the_slab": "W, by 0.08 Å", "adatom's_Bader_charge_e": -0.07, "adatom's_Hirshfeld_moment_muB": 0.0, "change_in_the_work_function_eV": 0.03, "atoms_around_the_adatom_A": "Pb 0.00 0.00 0.00; W -0.85 2.26 -1.64; W -0.85 -2.26 -1.64; W 0.96 0.00 -2.82; W -1.81 0.00 -2.72; W 1.90 -2.20 -1.63; W 1.90 2.20 -1.63"}, "saddle of the hop in the easiest direction": {"energy_over_the_lowest_site_eV": 0.243, "nearest_neighbours_A": "2 W at 2.92, 1 W at 2.95, 2 W at 3.49", "height_over_the_clean_slab's_outermost_atom_A": 1.77, "most_displaced_atom_of_the_slab": "W, by 0.07 Å", "adatom's_Bader_charge_e": 0.0, "adatom's_Hirshfeld_moment_muB": 0.0, "change_in_the_work_function_eV": 0.03, "adatom's_rough_share_of_the_motion_along_the_path": 0.98, "atoms_around_the_adatom_A": "Pb 0.00 0.00 0.00; W 0.66 -2.24 -1.75; W 0.66 2.24 -1.75; W -0.31 0.00 -2.93; W -2.05 2.22 -1.75; W -2.05 -2.22 -1.75; W 2.42 0.00 -2.87; W -3.05 0.00 -2.86"}, "saddle of the hop in another direction": {"energy_over_the_lowest_site_eV": 1.336, "nearest_neighbours_A": "1 W at 2.83, 1 W at 2.85", "height_over_the_clean_slab's_outermost_atom_A": 2.51, "most_displaced_atom_of_the_slab": "W, by 0.03 Å", "adatom's_Bader_charge_e": 0.05, "adatom's_Hirshfeld_moment_muB": 0.0, "change_in_the_work_function_eV": -0.02, "adatom's_rough_share_of_the_motion_along_the_path": 0.99, "atoms_around_the_adatom_A": "Pb 0.00 0.00 0.00; W 1.37 0.00 -2.48; W -1.37 0.00 -2.50; W 0.36 2.22 -3.60; W 0.36 -2.23 -3.60; W 4.07 0.00 -2.50; W -4.08 0.00 -2.50"}}, "clean_surface": {"work_function_eV": {"PBEsol": 4.35, "r²SCAN+rVV10": 4.4, "RPBE": 4.12}, "top_layer's_d_band_centre_from_the_Fermi_level_eV": {"PBEsol": {"W": -0.02}}, "largest_Hirshfeld_moment_of_an_atom_muB": {"PBEsol": 0.0, "r²SCAN+rVV10": 0.44, "RPBE": 0.0}}, "free_atom": {"moment_muB": {"PBEsol": 2.0, "r²SCAN+rVV10": 2.0, "RPBE": 2.0}, "has_fractional_occupations_in": ["PBEsol"]}, "notes_on_the_results": {"doubts": ["For the lowest site, saddle of the hop in the easiest direction, saddle of the hop in another direction and clean slab, the program warned in r²SCAN+rVV10 that it couldn't confirm the electronic state as the lowest.", "The clean slab is magnetic in r²SCAN+rVV10 (up to 0.44 μB on an atom), but not in PBEsol and RPBE. That magnetism may be an error of the functional, which its values then carry."]}, "run_times": ["r²SCAN+rVV10 relaxation of a bulk metal in the DFT code (1 atoms): 9 s on 8 vCPUs (AMD EPYC).", "r²SCAN+rVV10 relaxation of a clean slab (84 atoms): 4,214 s on 16 vCPUs (AMD EPYC).", "PBEsol relaxation of a bulk metal in the DFT code (1 atoms): 8 s on 8 vCPUs (AMD EPYC).", "PBEsol relaxation of a clean slab, 2 runs (84 atoms): 179 to 301 s each on 16 vCPUs (AMD EPYC).", "search for sites and paths on the learned potential PET-MAD-S v1.6.0 (85 atoms): 140 s on 8 vCPUs (Intel Xeon).", "PBEsol single points that steer the search in the DFT code, 2 runs (85 atoms): 15 to 17 s each on one H100.", "search for sites and paths on the learned potential PET-MAD-S v1.6.0, corrected to the DFT points so far, 2 runs (85 atoms): 205 to 430 s each on 8 vCPUs (AMD EPYC, Intel Xeon).", "PBEsol points that settle a minimum, and its search for lower states, in the DFT code (85 atoms): 36 s on one H100.", "PBEsol points that settle a saddle, and its search for lower states, in the DFT code, 2 runs (85 atoms): 36 to 39 s each on one H100.", "PBEsol single point of a clean slab, with the search for lower states, in the DFT code (84 atoms): 324 s on 16 vCPUs (AMD EPYC).", "PBEsol states of a free atom in the DFT code (1 atoms): 67 s on 8 vCPUs (AMD EPYC).", "PBEsol single points for the adatom's vibrations in the DFT code, 3 runs (85 atoms): 22 to 31 s each on one H100.", "r²SCAN+rVV10 single point of a clean slab, with the search for lower states, in the DFT code (84 atoms): 3,521 s on 16 vCPUs (AMD EPYC).", "r²SCAN+rVV10 states of a free atom in the DFT code (1 atoms): 122 s on 8 vCPUs (AMD EPYC).", "r²SCAN+rVV10 points that settle a minimum, and its search for lower states, in the DFT code (85 atoms): 157 s on one H100.", "r²SCAN+rVV10 points that settle a saddle, and its search for lower states, in the DFT code, 2 runs (85 atoms): 154 to 192 s each on one H100.", "RPBE relaxation of a bulk metal in the DFT code (1 atoms): 7 s on 8 vCPUs (AMD EPYC).", "RPBE relaxation of a clean slab, 2 runs (84 atoms): 270 to 388 s each on 16 vCPUs (AMD EPYC).", "RPBE single point of a clean slab, with the search for lower states, in the DFT code (84 atoms): 469 s on 16 vCPUs (AMD EPYC).", "RPBE states of a free atom in the DFT code (1 atoms): 34 s on 8 vCPUs (AMD EPYC).", "RPBE points that settle a minimum, and its search for lower states, in the DFT code (85 atoms): 37 s on one H100.", "RPBE points that settle a saddle, and its search for lower states, in the DFT code, 2 runs (85 atoms): 43 to 50 s each on one H100."]}